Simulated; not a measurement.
{"formula": "BaSrMo2O8", "space_group": "I-4m2", "property": "effective masses", "method": {"name": "r²SCAN without spin–orbit coupling or phonons, as the bare bands' conductivity masses, averaged over each edge's carriers at 300 K", "program": "The DFT code and BoltzTraP2 26.3.1", "known_error": "We have no test on bands as narrow as its holes', whose masses depend strongly on the functional, and whose real carriers often hop as small polarons, while in our tests the electrons' masses of 12 semiconductors were 8% off HSE06's."}, "notes": ["A carrier's mass is the harmonic mean over directions.", "The distance to the next band is the least at one k-point, among the states within 0.1 eV of the edge.", "Coordinates of k are in the reciprocal axes of the conventional cell.", "The remaining notes are on the crystal's structure and ground state.", "In a wide-gap oxide of Ti, V, Nb, Ta, Mo or W, the gap in r²SCAN is typically 0 to 15% below the measured edge of absorption, by our tests."], "structure": {"cell": {"a": 7.859, "c": 6.988}, "sites": [["Ba", "2a", 0, 0, 0], ["Sr", "2c", 0, 0.5, 0.25], ["Mo", "2b", 0, 0, 0.5], ["Mo", "2d", 0, 0.5, 0.75], ["O", "8i", 0.18, 0, 0.6526], ["O", "8i", 0.3255, 0, 0.0907]], "relaxed_in": "r²SCAN", "starting_structure": "a calculated one from the Alexandria database"}, "values": {"electron_mass_mₑ": 1.3, "electron_masses_by_direction_mₑ": {"in the ab plane": 1.3, "along c": 1.2}, "electron_density_of_states_mass_mₑ": 1.2, "effective_density_of_conduction_states_at_300_K_per_cm3": 3.3e+19, "conduction_bottom_at": "Γ", "distance_to_the_next_conduction_band_eV": 0.54, "hole_mass_mₑ": 3.8, "hole_masses_by_direction_mₑ": {"in the ab plane": 3.4, "along c": 5.1}, "hole_density_of_states_mass_mₑ": 14, "effective_density_of_valence_states_at_300_K_per_cm3": 1.3e+21, "valence_top_at": "zone-boundary point k = (0.5, 0, 0.5)", "distance_to_the_next_valence_band_eV": 0.0}, "ground_state": {"method": "r²SCAN", "program": "dft", "energy_above_hull_meV_per_atom": 50, "magnetic_order": "none"}, "run_times": {"this_property": ["r²SCAN single point with band energies (12 atoms, 45 k-points, bands at 36 k-points): 15 s on 4 vCPUs (AMD EPYC).", "r²SCAN single point with band energies, 4 runs (12 atoms, 45 k-points): from 17 s (bands at 195 k-points) to 26 s (bands at 320 k-points) on 16 vCPUs (AMD EPYC), summing to 85 s.", "BoltzTraP2, band interpolation and Boltzmann transport (12 atoms, 9 bands, 451 irreducible k-points): 8 s on 4 vCPUs (AMD EPYC).", "Together these used 24 vCPU-minutes."]}}